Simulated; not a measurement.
{"formula": "BaSr2Ca10", "space_group": "Fmmm", "property": "relaxed structure and formation energy", "method": {"name": "r²SCAN", "program": "dft", "known_error": "On alloys and other crystals with few anions or none in our tests, it missed measured formation enthalpies by 0.05 eV per atom and volumes by 1.5% on average. Its competing phases and elements may have used any of our builds. Put on one zero, their energies agreed within 0.13 meV per atom in nine of ten, but about one magnetic run in fifty ended in another state."}, "notes": ["A learned potential took the relaxation's first steps, and DFT finished it. No distortion of lower symmetry was looked for, except any that an order of spins or orbitals brings, so the crystal may be unstable against one.", "The hull is built from a list of measured and predicted phases of these elements, in the same method. Most of those were relaxed by a learned potential and then loosely by DFT, which in a few left the potential's cell as it was.", "The states at the Fermi level are averaged over about 0.1 eV.", "A label such as Ca1 counts that element's sites, in the structure's order.", "The formation energy is relative to bcc Ba, fcc Sr (ferromagnetic in r²SCAN, unlike the real metal; the moments lower that metal by about 8 meV per Sr atom) and fcc Ca.", "Our list of phases has no other structure of this formula, so none was compared."], "caution": "Some of these results are doubtful; see the notes after them.", "values": {"formation_energy_eV_per_atom": 0.086, "energy_above_hull_meV_per_atom": 90, "cohesive_energy_eV_per_atom": 1.95, "band_gap_eV": 0.0, "states_at_fermi_level_per_eV_per_atom": 0.95, "unenhanced_sommerfeld_coefficient_mJ_per_K2_per_mol_of_atoms": 2.25, "density_g_per_cm3": 1.84, "volume_Å3_per_atom": 49.39, "magnetic_order": "antiferromagnetic", "kind_of_order_is_decided_in_this_method": true, "net_moment_μB_per_formula_unit": 0.0, "dimensions_of_bonding": 3, "is_polar": false, "nearest_neighbours_Å": {"Ca–Ca": 3.72, "Sr–Sr": 3.73, "Ba–Ca": 4.7}, "neighbours": {"Ba": "12 Ca at 4.70 Å", "Sr": "2 Sr at 3.73 Å and 8 Ca (4 at 3.86 and 4 at 4.09 Å)", "Ca1": "10 Ca (2 at 3.73, 4 at 3.74 and 4 at 3.98 Å)", "Ca2": "8 Ca at 3.74 to 4.24 Å, 2 Sr at 3.86 Å and 2 Ba at 4.70 Å [distorted icosahedron]", "Ca3": "11 Ca at 3.72 to 4.62 Å, 2 Sr at 4.09 Å and 1 Ba at 4.70 Å"}, "lowest_mixture_of_other_formulas": [{"formula": "Ca", "share_of_atoms": 0.698}, {"formula": "Sr2Ca", "space_group": "P-3m1", "share_of_atoms": 0.213, "formation_energy_eV_per_atom": -0.01, "structure_is_from": "our own calculations"}, {"formula": "Ba13Sr2", "space_group": "P-1", "share_of_atoms": 0.089, "formation_energy_eV_per_atom": -0.022, "structure_is_from": "Alexandria"}], "energy_above_that_mixture_meV_per_atom": 90}, "structure": {"cell": {"a": 7.452, "b": 18.562, "c": 18.567}, "sites": [["Ba", "4a", 0, 0, 0], ["Sr", "8d", 0.25, 0, 0.25], ["Ca", "8e", 0.25, 0.25, 0], ["Ca", "16m", 0, 0.1116, 0.3938], ["Ca", "16m", 0, 0.1817, 0.1767]], "relaxed_in": "r²SCAN", "before_relaxation": {"source": "a calculated one from the Alexandria database", "space_group": "Fmmm", "cell": {"a": 7.397, "b": 18.326, "c": 18.347}, "sites": [["Ba", "4a", 0, 0, 0], ["Sr", "8d", 0.25, 0, 0.25], ["Ca", "8e", 0.25, 0.25, 0], ["Ca", "16m", 0, 0.1108, 0.3931], ["Ca", "16m", 0, 0.1816, 0.1764]]}}, "notes_on_the_results": {"notes": ["DFT often gives a metal weak moments that the real one lacks, so this one's may not be real."]}, "run_times": {"relaxation_and_ground_state": ["The learned potential PET-MAD, first guess at the structure, which DFT may not use (13 atoms): 11 s on 4 vCPUs (AMD EPYC).", "r²SCAN single point, 4 runs (13 atoms): from 19 s (48 k-points, light settings) to 1.7 min (3×3×3 k-mesh, spin-polarised) on 4 vCPUs (Intel Xeon), summing to 4.7 min.", "r²SCAN single point, 6 runs (spin-polarised, light settings): from 32 s (26 atoms, 24 k-points) to 1.8 min (26 atoms, 40 k-points) on 16 vCPUs, summing to 6.5 min.", "r²SCAN relaxation, 5 runs: from 21 s (13 atoms, 160 k-points, 3 steps) to 8.7 min (26 atoms, 30 k-points, spin-polarised, 5 steps) on 16 vCPUs, summing to 15 min.", "r²SCAN single point with band energies (26 atoms, 80 k-points, bands at 56 k-points, spin-polarised): 2.5 min on 16 vCPUs (AMD EPYC).", "Together these used 6.7 vCPU-hours."]}}